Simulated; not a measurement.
{"series": "The hops that limit the travel of guests between the sites in fluorite-type CaF2, at the charge +2", "what_changes": "the guest", "about": "These values are gathered from the members' own records, and the series may have further members that aren't given here. A pair of members is compared in the methods that have both. The methods disagree on it if two put it in opposite orders, each by more than any stated margin, and it's otherwise too close to tell if one is within that margin. Signs are counted likewise. A percentage is null where the mean size is within the margin. Agreement between methods doesn't show that they're right.", "quantities": [{"quantity": "the migration volume, in Å³", "methods_and_checks": ["Plane-wave PAW DFT, from supercells' stresses, with each method on its own lattice. This kind missed its check against measurements. The main methods missed five measured migration volumes, all small, by 93% of their mean size on average. Only one was in a host with a gap, germanium, where r²SCAN has the right sign but over twice the size. No saddle's anisotropy was checked. A migration volume can depend on the supercell's size, mostly in oxides and Ge. In r²SCAN a larger supercell changed 13 of 77 migration volumes by over 10% and 0.5 Å³, with a median of 19% among those. Ten of them were among the 32 in oxides, and two among the five in Ge."], "members": [{"member": "an interstitial Be", "r²SCAN": 0.1, "HSE06": 0.3, "PBEsol": 0.2}, {"member": "an interstitial Cu", "r²SCAN": 11.9, "HSE06": 12.6, "PBEsol": 11.5}, {"member": "an interstitial Ge", "note": "In its lowest form the added Ge has taken a site of Ca, and the atom between the sites is the Ca that it ousted.", "r²SCAN": 17.0, "HSE06": 18.2, "PBEsol": 16.9}, {"member": "an interstitial Hf", "note": "The atom that moves most is Ca.", "r²SCAN": 11.2, "HSE06": 13.8, "PBEsol": 12.1}, {"member": "an interstitial Mg", "r²SCAN": 13.0, "HSE06": 12.3, "PBEsol": 13.4}, {"member": "an interstitial Ni", "r²SCAN": 12.5, "HSE06": 12.6, "PBEsol": 12.2}, {"member": "an interstitial Pd", "r²SCAN": 12.4, "HSE06": 13.8, "PBEsol": 12.6}, {"member": "an interstitial S", "note": "The atom that moves most is F.", "r²SCAN": 4.4, "HSE06": 5.3}, {"member": "an interstitial Sn", "note": "In its lowest form the added Sn has taken a site of Ca, and the atom between the sites is the Ca that it ousted.", "r²SCAN": 5.4, "HSE06": 7.5, "PBEsol": 4.9}, {"member": "an interstitial Ta", "note": "The atom that moves most is Ca.", "r²SCAN": 12.3, "HSE06": 14.8, "PBEsol": 13.1}, {"member": "an interstitial Ti", "note": "The atom that moves most is Ca.", "r²SCAN": 11.5, "HSE06": 14.3, "PBEsol": 11.9}, {"member": "an interstitial Zn", "r²SCAN": 11.9, "HSE06": 11.9, "PBEsol": 12.0}, {"member": "an interstitial vanadium", "r²SCAN": 13.0, "HSE06": 13.6, "PBEsol": 12.8}], "agreement": {"margin": 0.7, "all methods": {"on_each_member's_sign": {"agree": 12, "disagree": 0, "too_close_to_tell": 1}, "on_each_pair's_order": {"agree": 45, "disagree": 5, "too_close_to_tell": 28}}, "HSE06 against r²SCAN": {"on_each_member's_sign": {"agree": 12, "disagree": 0, "too_close_to_tell": 1}, "on_each_pair's_order": {"agree": 45, "disagree": 4, "too_close_to_tell": 29}, "mean_difference": 1.11, "mean_absolute_difference_as_percent_of_the_mean_size": 11.6, "mean_absolute_difference_in_changes_between_members_as_percent_of_their_mean_size": 28.4}, "PBEsol against r²SCAN": {"on_each_member's_sign": {"agree": 11, "disagree": 0, "too_close_to_tell": 1}, "on_each_pair's_order": {"agree": 39, "disagree": 0, "too_close_to_tell": 27}, "mean_difference": 0.117, "mean_absolute_difference_as_percent_of_the_mean_size": 3.3, "mean_absolute_difference_in_changes_between_members_as_percent_of_their_mean_size": 12.8}}}]}